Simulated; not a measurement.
{"material": "amorphous SiO₂/largely crystalline HfO₂ with an oxide layer of 75% In and 25% Ho", "family": "dipole layers between amorphous silica and largely crystalline hafnia", "design": {"dopant": "Ho", "codopant": "In", "share": 75}, "added_cations_1e14_per_cm2": {"Ho": 1.81, "In": 5.44}, "method": "Learned potentials made this structure. NEP89 quenched the two films, and PET-MAD relaxed them, and then, with every mass set to 25 u, melted the middle of the stack at 5000 K, held it at 3200 K for 4.5 ps, cooled it to 1400 K in 9 ps and then to 100 K, and relaxed it. r²SCAN in our DFT code at 500 eV (PAW, Γ point, dipole correction) then relaxed it for up to 12 steps, towards 0.12 eV/Å. Atoms tagged 0 stayed where the potentials put them, and those tagged 2 moved as one body. The undoped stacks' and crystalline oxides' values were calculated beforehand in our DFT code, with the same PAW files. A threshold shift is the vacuum step of a blank, which is the same stack with a layer of HfO₂, less this stack's. The learned potential is poor for open 4f shells, so it melted Y in place of Ho, and only the DFT relaxation tells the two apart. There Ho is trivalent, with its 4f electrons held in the core, so their levels are left out of the gap.", "check_against_measurements": "This method missed its check: for six elements, differences between mean shifts were 0.32 V off, where 0.25 was allowed and predicting no change gives 0.44. That supports a large change's direction, and not its size. The other quantities are unchecked. No measured shift was compared for Ho. No measured shift was compared for In.", "limits": "There is no silicon channel, gate metal or fixed charge, and the layer was put at the interface by hand. The potentials have no explicit long-range electrostatics. PET-MAD's energies favour large dipoles more than r²SCAN's do, so it probably exaggerates differences between layers. The slab's free faces can set its gap. The melt's height is fixed by an assumed volume for each oxide, which the added thickness mostly repeats.", "note": "This is one small glass. Its step scatters from glass to glass by 0.6 to 1.2 V, depending on the layer, so only the mean of many is a prediction. A state's shares are as our DFT code divides it among the atoms, and another division would give other shares.", "caution": "Some of these results are doubtful; see the notes after them.", "zero_of_the_shifts": "The blank only adds HfO₂ to HfO₂, which should shift nothing, yet its vacuum step lies 0.26 ± 0.05 V from that of the stack with no layer, for an unknown cause. So the zero of these shifts is unsure by about that much, and those from the blank were mostly more negative than the measured ones. This layer's mean shift is negative from the blank and positive from the stack with no layer, so the calculation doesn't show which way it moves a threshold.", "threshold_shift_of_all_cells_V": {"mean": -0.193, "standard_error": 0.067, "cells": 126, "mean_from_the_stack_with_no_layer": 0.059}, "r2SCAN": {"vacuum_step_hafnia_less_silica_eV": -1.952, "slab_gap_eV": 3.711, "highest_filled_state_shares": {"O": 0.96, "Si": 0.03, "Hf": 0.0, "In": 0.0, "Ho": 0.0}, "lowest_empty_state_shares": {"O": 0.57, "Si": 0.05, "Hf": 0.05, "In": 0.31, "Ho": 0.01}, "threshold_shift_V": 0.954, "largest_force_left_eV_per_angstrom": 0.299, "dopants": {"Ho": {"effective_coordination_number": 4.56, "oxygen_bond_angstrom": 2.226, "share_of_its_oxygens_on_Si": 0.55, "share_of_its_oxygens_on_Hf": 0.55}, "In": {"effective_coordination_number": 4.32, "oxygen_bond_angstrom": 2.096, "share_of_its_oxygens_on_Si": 0.68, "share_of_its_oxygens_on_Hf": 0.44}}, "Si_O_Si_bridges": 37, "oxygens_on_one_Si": 22, "O_O_bonds": 0}, "structure_from_the_learned_potentials": {"cell_angstrom": [10.5, 10.5, 29.0], "elements": "O O Si Si Si Si O Si O O O Si O O O O O O O O Si Si Si Si O O O O O O O Si O O O O O O Si O Si O O O Si Si Si Si O O Si Si Si O O O Si O O O O O O Si Si Si O O O O O O Hf O O O Hf O Hf O O Hf Hf O Hf O O O O Hf O Hf Hf O O O O O O O O O O O O O O O O Hf O O Hf Hf O Hf O O O O Hf Hf Hf O Hf Hf Hf Hf O O O O O O Hf O O O O Hf Hf O O Hf O In O O In Ho In O O In O O O In Ho O O O O In", "tags": "01000011111001110101001001000010001001101101101111101111101100010011000011211122222122212221112211222121211111121222211212121221121122211211212111111111111111111111", "positions_angstrom": [[1.488, 1.186, 6.877], [3.468, 1.396, 9.779], [5.208, 3.607, 6.221], [2.001, 6.512, 8.442], [0.108, 1.765, 7.572], [2.524, 10.424, 6.651], [8.775, 2.937, 11.152], [6.2, 9.183, 15.494], [2.256, 3.424, 10.665], [2.292, 10.44, 16.393], [4.55, 2.891, 17.631], [10.142, 4.735, 7.871], [2.964, 9.984, 8.17], [9.229, 8.172, 10.468], [4.542, 9.344, 9.897], [4.642, 9.65, 12.386], [0.076, 7.246, 5.078], [8.162, 7.457, 12.895], [6.92, 10.474, 6.09], [0.665, 8.377, 18.005], [5.449, 0.636, 6.424], [6.545, 5.991, 6.363], [3.517, 4.296, 11.248], [3.738, 6.014, 6.086], [5.057, 3.62, 7.838], [6.788, 4.21, 9.991], [7.717, 6.801, 5.607], [5.443, 2.107, 5.744], [2.614, 6.814, 5.254], [1.752, 9.341, 5.719], [2.206, 7.176, 9.866], [5.653, 4.68, 8.901], [9.348, 0.839, 7.062], [1.266, 7.563, 7.446], [6.897, 9.08, 10.786], [9.539, 5.99, 7.051], [3.376, 6.123, 7.671], [1.446, 5.436, 15.589], [8.349, 4.312, 10.383], [9.103, 8.836, 6.192], [2.124, 10.203, 14.746], [0.68, 1.837, 9.123], [10.342, 3.314, 7.091], [6.632, 1.431, 11.793], [4.876, 3.797, 13.854], [9.23, 7.217, 6.007], [1.946, 1.895, 10.184], [5.37, 8.866, 11.187], [4.415, 4.831, 9.983], [9.104, 4.34, 8.992], [8.189, 1.452, 11.529], [4.172, 0.146, 9.049], [2.038, 4.084, 14.921], [0.817, 0.687, 14.547], [8.837, 5.596, 11.235], [0.256, 7.126, 12.477], [9.242, 7.106, 11.761], [7.96, 9.428, 8.287], [9.042, 1.198, 12.934], [8.7, 0.365, 10.414], [6.523, 4.466, 5.795], [3.907, 4.44, 5.658], [3.986, 0.092, 5.904], [8.229, 9.371, 9.927], [1.427, 7.761, 5.829], [8.323, 10.082, 6.86], [6.086, 4.815, 13.752], [2.999, 5.512, 12.153], [5.176, 6.732, 5.896], [1.083, 5.178, 8.482], [6.45, 5.825, 8.013], [5.37, 0.556, 8.043], [0.382, 1.52, 16.548], [6.866, 10.264, 14.428], [7.488, 4.258, 22.1], [7.326, 0.254, 18.31], [9.208, 8.71, 17.237], [9.269, 0.95, 20.258], [7.489, 8.039, 23.479], [0.493, 6.792, 21.898], [3.988, 4.264, 22.11], [5.739, 5.375, 22.383], [3.986, 8.042, 23.485], [2.192, 8.163, 20.026], [5.739, 0.131, 22.392], [0.488, 4.263, 22.109], [9.238, 1.493, 23.872], [5.639, 0.312, 20.226], [2.237, 1.498, 23.879], [3.988, 2.794, 23.503], [5.738, 1.495, 23.869], [0.476, 7.009, 19.672], [7.488, 6.823, 19.809], [7.638, 3.136, 18.539], [2.238, 9.19, 23.916], [2.238, 3.943, 23.922], [2.37, 2.917, 19.676], [3.922, 0.503, 18.259], [9.235, 3.938, 23.921], [0.491, 9.517, 22.099], [3.981, 1.545, 21.916], [5.725, 5.579, 20.267], [2.237, 6.748, 23.863], [1.964, 8.697, 14.176], [7.487, 1.54, 21.914], [0.154, 2.961, 18.224], [9.384, 2.533, 15.76], [0.338, 5.695, 18.174], [7.342, 5.652, 18.158], [3.989, 1.415, 16.296], [3.906, 8.4, 18.194], [3.976, 6.793, 21.899], [5.662, 9.646, 18.379], [0.49, 8.04, 23.484], [5.74, 9.186, 23.911], [2.238, 0.136, 22.397], [7.488, 9.513, 22.093], [4.12, 5.516, 18.267], [5.922, 8.082, 19.65], [3.987, 9.517, 22.1], [2.235, 9.546, 18.534], [0.488, 2.793, 23.504], [4.006, 1.782, 19.831], [9.24, 6.743, 23.851], [0.639, 1.713, 19.824], [9.238, 5.374, 22.383], [2.238, 5.38, 22.388], [3.945, 6.961, 19.7], [8.992, 7.998, 19.213], [5.741, 3.94, 23.922], [5.548, 7.966, 14.733], [2.263, 0.377, 20.27], [5.736, 6.746, 23.85], [0.49, 1.545, 21.917], [7.488, 2.791, 23.5], [2.195, 5.689, 20.122], [0.731, 0.507, 18.286], [9.237, 9.184, 23.909], [9.228, 5.591, 20.271], [7.394, 1.549, 19.751], [9.24, 0.13, 22.392], [3.404, 0.647, 14.338], [7.487, 6.787, 21.896], [5.789, 4.298, 18.606], [5.279, 2.386, 14.688], [5.214, 0.905, 13.136], [5.65, 2.901, 20.061], [5.056, 7.332, 11.615], [0.547, 7.064, 14.586], [2.631, 7.522, 11.835], [9.17, 4.488, 18.291], [2.093, 2.843, 16.135], [4.346, 3.296, 12.356], [0.493, 1.939, 12.89], [5.19, 10.243, 16.302], [1.488, 1.004, 11.446], [1.178, 3.63, 13.673], [6.29, 6.764, 13.256], [2.154, 4.47, 18.111], [9.528, 10.433, 16.335], [9.535, 7.499, 15.809], [3.624, 4.352, 14.719], [7.065, 8.7, 16.819], [8.36, 1.018, 14.921]]}, "structure_after_r2SCAN": {"cell_angstrom": [10.5, 10.5, 29.0], "elements": "O O Si Si Si Si O Si O O O Si O O O O O O O O Si Si Si Si O O O O O O O Si O O O O O O Si O Si O O O Si Si Si Si O O Si Si Si O O O Si O O O O O O Si Si Si O O O O O O Hf O O O Hf O Hf O O Hf Hf O Hf O O O O Hf O Hf Hf O O O O O O O O O O O O O O O O Hf O O Hf Hf O Hf O O O O Hf Hf Hf O Hf Hf Hf Hf O O O O O O Hf O O O O Hf Hf O O Hf O In O O In Ho In O O In O O O In Ho O O O O In", "tags": "01000011111001110101001001000010001001101101101111101111101100010011000011211122222122212221112211222121211111121222211212121221121122211211212111111111111111111111", "positions_angstrom": [[1.488, 1.186, 6.877], [3.431, 1.298, 9.906], [5.208, 3.607, 6.221], [2.001, 6.512, 8.442], [0.108, 1.765, 7.572], [2.524, 10.424, 6.651], [8.704, 2.931, 11.137], [5.833, 9.386, 15.236], [2.285, 3.467, 10.547], [2.06, 10.701, 16.058], [4.147, 3.281, 17.297], [10.142, 4.735, 7.871], [2.964, 9.984, 8.17], [9.186, 8.185, 10.416], [4.623, 9.282, 9.747], [4.41, 9.614, 12.215], [0.076, 7.246, 5.078], [8.174, 7.454, 12.856], [6.92, 10.474, 6.09], [0.309, 8.776, 17.605], [5.449, 0.636, 6.424], [6.545, 5.991, 6.363], [3.498, 4.358, 11.166], [3.738, 6.014, 6.086], [5.057, 3.62, 7.838], [6.769, 4.207, 9.995], [7.717, 6.801, 5.607], [5.443, 2.107, 5.744], [2.614, 6.814, 5.254], [1.752, 9.341, 5.719], [2.216, 7.17, 9.872], [5.653, 4.68, 8.901], [9.348, 0.839, 7.062], [1.266, 7.563, 7.446], [6.872, 9.092, 10.84], [9.539, 5.99, 7.051], [3.376, 6.123, 7.671], [1.448, 5.65, 15.264], [8.328, 4.328, 10.354], [9.103, 8.836, 6.192], [1.844, 10.496, 14.439], [0.669, 1.835, 9.12], [10.342, 3.314, 7.091], [6.379, 1.461, 11.463], [4.834, 3.823, 13.727], [9.23, 7.217, 6.007], [1.908, 1.919, 10.204], [5.316, 8.839, 11.111], [4.415, 4.921, 9.946], [9.096, 4.321, 8.981], [7.953, 1.454, 11.437], [4.172, 0.146, 9.049], [1.815, 4.196, 14.63], [0.5, 0.931, 14.305], [8.816, 5.605, 11.197], [0.25, 7.149, 12.346], [9.226, 7.122, 11.691], [7.96, 9.428, 8.287], [8.624, 1.276, 12.918], [8.616, 0.39, 10.39], [6.523, 4.466, 5.795], [3.907, 4.44, 5.658], [3.986, 0.092, 5.904], [8.176, 9.383, 9.922], [1.427, 7.761, 5.829], [8.323, 10.082, 6.86], [5.925, 4.956, 13.808], [3.001, 5.519, 12.153], [5.176, 6.732, 5.896], [1.083, 5.178, 8.482], [6.45, 5.825, 8.013], [5.37, 0.556, 8.043], [-0.119, 1.878, 16.142], [6.517, 10.384, 14.136], [7.075, 4.71, 21.67], [6.658, 0.998, 17.663], [8.877, 9.04, 16.842], [8.831, 1.336, 19.788], [7.076, 8.491, 23.049], [0.08, 7.244, 21.468], [3.575, 4.716, 21.68], [5.326, 5.826, 21.954], [3.573, 8.494, 23.055], [1.8, 8.57, 19.639], [5.326, 0.582, 21.962], [0.075, 4.715, 21.68], [8.825, 1.945, 23.442], [5.272, 0.75, 19.818], [1.824, 1.95, 23.45], [3.575, 3.246, 23.073], [5.325, 1.947, 23.44], [0.106, 7.41, 19.258], [7.098, 7.256, 19.374], [7.242, 3.644, 18.173], [1.825, 9.642, 23.486], [1.825, 4.394, 23.493], [1.948, 3.323, 19.247], [3.552, 0.904, 17.881], [8.822, 4.39, 23.491], [0.078, 9.969, 21.67], [3.568, 1.997, 21.487], [5.33, 6.02, 19.839], [1.824, 7.2, 23.433], [1.733, 8.96, 13.925], [7.074, 1.992, 21.484], [-0.316, 3.362, 17.841], [8.899, 2.933, 15.401], [-0.008, 6.108, 17.729], [6.933, 6.118, 17.711], [3.648, 1.748, 15.956], [3.536, 8.815, 17.834], [3.563, 7.245, 21.469], [5.268, 10.062, 18.012], [0.077, 8.492, 23.054], [5.327, 9.638, 23.481], [1.825, 0.588, 21.967], [7.075, 9.965, 21.663], [3.708, 5.94, 17.861], [5.539, 8.523, 19.302], [3.573, 9.969, 21.67], [1.863, 9.964, 18.15], [0.075, 3.245, 23.074], [3.61, 2.241, 19.403], [8.826, 7.195, 23.422], [0.218, 2.123, 19.384], [8.825, 5.826, 21.954], [1.825, 5.832, 21.958], [3.557, 7.376, 19.293], [8.621, 8.438, 18.828], [5.328, 4.392, 23.492], [5.32, 8.029, 14.597], [1.863, 0.806, 19.853], [5.323, 7.198, 23.42], [0.077, 1.997, 21.487], [7.075, 3.243, 23.07], [1.792, 6.094, 19.704], [0.356, 0.908, 17.857], [8.824, 9.635, 23.48], [8.833, 6.016, 19.834], [6.97, 2.023, 19.298], [8.827, 0.582, 21.963], [3.108, 0.979, 13.987], [7.073, 7.239, 21.466], [5.387, 4.738, 18.194], [5.366, 2.408, 14.48], [4.891, 0.988, 12.779], [5.25, 3.361, 19.676], [5.05, 7.308, 11.56], [0.38, 7.308, 14.437], [2.61, 7.548, 11.831], [8.779, 4.952, 17.807], [1.675, 3.066, 15.902], [4.383, 3.339, 12.21], [0.02, 2.156, 12.66], [4.759, 10.438, 15.937], [1.346, 1.176, 11.506], [0.887, 3.815, 13.412], [6.275, 6.866, 13.224], [1.78, 4.86, 17.7], [9.007, 10.818, 16.025], [9.263, 7.729, 15.515], [3.452, 4.015, 14.574], [6.724, 9.058, 16.608], [7.599, 1.479, 14.829]]}, "notes_on_the_results": {"known_limit": "Where our DFT code holds a lanthanide's 4f shell in the core, it uses pslibrary's PAW files with an added f projector. That projector was set by agreement with VASP, so a repeat in VASP isn't wholly independent. "}, "run_times": ["melt and quench of 2 cells with the learned potential PET-MAD, 64 runs (164 atoms): 1,989 to 6,169 s each on 4 vCPUs (AMD EPYC, Intel Xeon).", "r²SCAN relaxation in our DFT code, 128 runs (164 atoms): 141 to 1,187 s each on 16 vCPUs (AMD EPYC, Intel Xeon).", "HSE06 single point in our DFT code, 4 runs (164 atoms): 423 to 1,317 s each on 16 vCPUs (AMD EPYC, Intel Xeon)."]}